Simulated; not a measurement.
{"material": "amorphous Sb₁₂Te₇₈S₁₀", "family": "selector and phase-change alloys", "design": {"base": "Te", "second": "S", "second_percent": 10, "third": "Sb", "third_percent": 12, "fourth": null, "fourth_percent": 0}, "nominal_atomic_percent": {"S": 10.0, "Sb": 12.0, "Te": 78.0}, "method": "One cell of this glass, which learned potentials quenched from the melt and DFT then relaxed. One cell's values scatter about the glass's. The melts were cooled under a load, which was chosen to bring six trial glasses near their measured densities. So fast a quench leaves more disorder than a real glass has, and the composition may really crystallise or unmix. VASP then calculated the cells in r²SCAN+rVV10 at one k-point, without spin. A cell counts as relaxed if no force is over 0.15 eV/Å. A learned potential proposes how the ions follow a strain or a field, and directions in which it slides are pinned. That can leave one cell's modulus a fifth too high. The moduli are Voigt's averages, an upper bound. Neighbours are counted within 0.4 Å of the sum of their covalent radii but not across four-membered rings, and their means are over the atoms. The mean bond length averages each kind of bond's median. The formation energy is from the elements' crystals and molecules, whose runs had their own cutoff and k-meshes, with no correction. The electrons' responses are plain r²SCAN's. The spectrum is of independent electrons on a finer mesh, with the empty bands raised by HSE06's shift. Tauc's line is fitted where α is 100,000 to 400,000 per cm. The index is at 1550 nm, from that spectrum alone. The index leaves out the defects' absorption, below the Tauc gap or under 0.25 eV in r²SCAN. A nearly gapless cell's index can be a fifth from the others'.", "check_against_measurements": {"summary": "Against measurements on chalcogenide films and glasses, this method's mean error, and its root-mean-square error in a change, were: density 3% low and 4% (32 cases, and 1 with no value); Young's modulus 14% low and 20% (32 cases); index 7% high and 11% (18 cases); dielectric constant κ 4% high and 24% (8 cases, and 2 with no value); Tauc gap 22% low and 29% (27 cases). Over amorphous materials of all sorts, they were 1% high and 2% for 50 bond lengths, and 1% high and 13% for 53 coordination numbers. Between like materials the Tauc gap did no better than predicting no change. There were too few cases to judge dielectric constant κ. No formation energy or thermal conductivity was compared.", "properties": {"density": {"bar": "met", "least_change_taken_as_resolved": "10%"}, "Young's modulus": {"bar": "missed, with an error in a change of 20%, against a bar of 13% and 44% for predicting no change", "least_change_taken_as_resolved": "22%"}, "refractive index": {"bar": "missed, with an error in a change of 11%, against a bar of 3.5% and 22% for predicting no change", "least_change_taken_as_resolved": "13%"}, "mean bond length": {"bar": "missed, with an error in a change of 2.7% among films, against a bar of 2% and 22% for predicting no change", "least_change_taken_as_resolved": "4%"}, "mean coordination number": {"bar": "missed, with an error in a change of 13% (15% among films), against a bar of 10% and 69% for predicting no change", "least_change_taken_as_resolved": "17%"}}, "failed": {"Tauc gap, between like materials": "an error in a change of 29%, against a bar of 9% and 24% for predicting no change"}}, "atoms_in_the_cell": {"S": 10, "Sb": 12, "Te": 78}, "density_g_per_cm3": 5.664, "youngs_modulus_gpa": 21.595, "mean_coordination": 2.28, "mean_bond_length_angstrom": 2.819, "formation_energy_ev_per_atom": 0.064, "bulk_modulus_gpa": 17.812, "shear_modulus_gpa": 8.319, "failures": [], "structure_from_the_learned_potential": {"cubic_cell_side_angstrom": 14.897, "positions_angstrom": {"S": [[10.735, 6.563, 6.317], [2.012, 12.116, 2.089], [0.742, 6.863, 4.93], [2.929, 4.832, 7.127], [3.971, 11.807, 5.033], [4.153, 2.817, 9.963], [8.669, 8.813, 11.948], [7.401, 6.748, 5.76], [10.648, 4.263, 14.669], [0.29, 11.265, 5.013]], "Sb": [[1.928, 13.063, 4.417], [5.581, 3.892, 11.617], [9.278, 8.221, 5.28], [1.944, 7.142, 7.022], [6.217, 8.084, 11.721], [7.758, 14.217, 2.688], [4.667, 11.209, 2.76], [8.846, 4.861, 6.59], [3.351, 0.257, 11.627], [2.149, 4.273, 9.424], [12.787, 4.198, 13.393], [0.364, 10.301, 2.64]], "Te": [[2.331, 12.896, 9.702], [7.257, 12.026, 13.706], [11.892, 11.304, 13.56], [5.464, 3.479, 4.448], [3.377, 8.595, 2.533], [5.784, 10.829, 11.27], [12.329, 8.48, 14.514], [5.835, 0.364, 5.129], [4.967, 9.644, 7.509], [6.271, 7.535, 8.926], [5.338, 13.906, 0.872], [13.29, 5.868, 1.017], [11.576, 0.521, 2.763], [3.432, 0.464, 6.884], [7.451, 11.166, 4.069], [3.644, 5.372, 13.512], [11.136, 11.084, 7.311], [12.686, 8.671, 7.474], [3.385, 9.424, 14.704], [7.558, 1.564, 7.557], [12.476, 8.351, 3.401], [5.359, 1.7, 13.411], [7.086, 5.206, 14.798], [9.721, 7.192, 2.537], [2.742, 13.355, 13.767], [10.027, 14.294, 4.711], [9.442, 6.139, 13.594], [1.494, 2.239, 5.753], [6.819, 9.441, 0.163], [0.876, 1.616, 8.692], [3.184, 7.02, 10.471], [13.013, 1.6, 14.67], [0.97, 6.822, 0.846], [13.997, 4.982, 5.614], [5.865, 3.768, 7.16], [11.217, 0.232, 13.007], [0.136, 2.762, 2.194], [10.012, 14.193, 8.385], [5.006, 13.054, 8.522], [8.054, 2.534, 10.172], [4.239, 7.881, 5.533], [0.515, 9.349, 14.449], [1.238, 4.103, 12.75], [3.592, 0.55, 2.505], [11.707, 11.315, 10.759], [14.336, 5.695, 8.328], [12.132, 6.999, 12.067], [8.375, 3.55, 3.843], [11.528, 10.937, 3.643], [14.786, 12.59, 13.561], [2.898, 10.513, 11.12], [14.781, 9.723, 10.835], [8.656, 5.274, 9.779], [13.76, 13.616, 6.596], [12.654, 0.431, 8.571], [6.778, 6.942, 2.025], [9.399, 12.957, 10.82], [11.722, 2.718, 11.037], [7.236, 12.935, 6.27], [13.942, 13.715, 11.063], [0.456, 1.275, 11.619], [9.3, 10.066, 1.621], [8.48, 1.032, 13.463], [9.971, 8.287, 9.974], [2.223, 4.553, 2.742], [13.159, 12.149, 1.712], [9.329, 12.894, 0.716], [11.356, 3.303, 3.562], [4.007, 3.57, 0.833], [8.674, 9.915, 8.028], [11.633, 5.025, 9.438], [14.312, 0.63, 4.613], [0.508, 6.896, 11.419], [1.478, 0.644, 0.594], [11.694, 2.969, 6.261], [8.271, 1.817, 1.309], [6.106, 14.316, 10.736], [0.04, 10.155, 8.097]]}}, "structure_relaxed_by_dft": {"cubic_cell_side_angstrom": 15.096, "positions_angstrom": {"S": [[10.946, 6.475, 6.112], [2.119, 12.264, 2.11], [0.665, 6.623, 5.193], [2.941, 4.72, 7.307], [4.131, 12.192, 4.983], [4.249, 2.8, 10.126], [8.855, 9.069, 11.943], [7.548, 6.939, 5.796], [10.708, 4.38, 14.948], [0.403, 11.375, 5.041]], "Sb": [[1.997, 13.293, 4.387], [5.718, 3.853, 11.755], [9.516, 8.252, 5.217], [1.991, 7.05, 7.214], [6.482, 8.202, 11.781], [7.902, 14.441, 2.71], [4.766, 11.307, 2.771], [8.95, 4.958, 6.516], [3.515, 0.239, 11.852], [2.209, 4.256, 9.686], [12.831, 4.29, 13.678], [0.446, 10.457, 2.747]], "Te": [[2.379, 12.866, 9.875], [7.196, 12.145, 13.808], [12.149, 11.485, 13.678], [5.587, 3.665, 4.656], [3.332, 8.684, 2.606], [5.779, 10.945, 11.434], [12.481, 8.715, 14.532], [5.918, 0.474, 5.27], [4.941, 9.789, 7.529], [6.453, 7.812, 8.936], [5.347, 14.058, 1.019], [13.353, 6.187, 1.165], [11.695, 0.571, 2.826], [3.418, 0.594, 6.951], [7.518, 11.483, 4.215], [3.526, 5.438, 13.485], [11.372, 11.205, 7.338], [12.947, 8.86, 7.347], [3.344, 9.585, 14.995], [7.455, 1.534, 7.696], [12.802, 8.471, 3.432], [5.47, 1.665, 13.588], [7.073, 5.244, 14.906], [9.597, 7.235, 2.412], [2.824, 13.589, 14.052], [10.187, 14.427, 4.701], [9.456, 6.144, 13.82], [1.392, 2.358, 5.963], [6.84, 9.614, 0.056], [0.944, 1.563, 8.975], [3.196, 6.983, 10.638], [13.24, 1.715, 14.976], [0.862, 6.933, 0.813], [14.211, 4.799, 5.975], [6.059, 3.951, 7.34], [11.488, 0.262, 13.317], [0.169, 2.794, 2.244], [10.192, 14.383, 8.494], [4.942, 13.19, 8.684], [8.148, 2.661, 10.309], [4.178, 7.964, 5.618], [0.48, 9.418, 14.566], [1.082, 4.253, 12.845], [3.607, 0.493, 2.621], [12.059, 11.41, 10.858], [14.569, 5.667, 8.695], [12.344, 7.084, 12.131], [8.401, 3.557, 3.894], [11.69, 10.99, 3.448], [15.048, 12.862, 13.745], [2.925, 10.554, 11.37], [14.978, 9.893, 10.818], [8.802, 5.358, 9.782], [14.008, 13.896, 6.798], [12.858, 0.441, 8.747], [6.842, 6.94, 2.052], [9.754, 13.144, 10.896], [11.815, 2.798, 11.337], [7.284, 13.242, 6.436], [14.079, 14.002, 11.288], [0.527, 1.292, 11.823], [9.272, 10.242, 1.589], [8.74, 1.009, 13.662], [10.159, 8.406, 10.041], [2.225, 4.642, 2.667], [13.424, 12.329, 1.703], [9.342, 13.013, 0.681], [11.47, 3.272, 3.722], [4.01, 3.767, 0.727], [8.894, 9.927, 8.006], [11.768, 5.037, 9.598], [14.479, 0.683, 4.771], [0.373, 7.04, 11.493], [1.529, 0.698, 0.669], [11.577, 2.866, 6.417], [8.488, 1.793, 1.223], [6.142, 14.437, 10.934], [0.132, 10.215, 8.075]]}}, "run_times": ["melt and quench on a learned NEP in LAMMPS, and an anneal on PET-MAD-S 1.6, 6 runs (100 atoms): 1,013 to 1,319 s each on 4 vCPUs (AMD EPYC).", "r²SCAN+rVV10 relaxation in VASP, 6 runs (100 atoms): 855 to 2,304 s each on 16 vCPUs (AMD EPYC, Intel Xeon).", "r²SCAN response to a field in VASP, with no result, 3 runs: 82 to 179 s each on 16 vCPUs (AMD EPYC, Intel Xeon).", "r²SCAN+rVV10 elastic constants in VASP, 6 runs (100 atoms): 821 to 2,544 s each on 16 vCPUs (AMD EPYC, Intel Xeon).", "HSE06 levels in VASP, 4 runs (100 atoms): 167 to 285 s each on 16 vCPUs (AMD EPYC, Intel Xeon).", "r²SCAN optical spectrum in VASP, 4 runs (100 atoms): 593 to 1,705 s each on 16 vCPUs (AMD EPYC, Intel Xeon).", "r²SCAN response to a field in VASP (100 atoms): 3,563 s on 16 vCPUs (AMD EPYC).", "r²SCAN+rVV10 force constants in VASP (100 atoms): 603 s on 16 vCPUs (AMD EPYC)."]}